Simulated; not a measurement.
{"formula": "Ba2GeAs2", "space_group": "P2_1/c", "property": "phonon spectrum", "method": {"name": "harmonic phonons by finite displacements in r²SCAN+rVV10", "program": "The DFT code for the forces and phonopy 4.13 for the interpolation, with our own scripts for the force constants and sums", "known_error": "In our tests of r²SCAN on insulators without moments, the highest optical frequency at Γ, without any longitudinal shift, was typically 1.3% from the measured one (91 crystals) and the entropy at 298 K 1.2% (62), with nine in ten within about 6 and 4%, but one soft polar mode was 30% too low."}, "notes": ["The force constants are from frozen waves at 8 distinct wavevectors, on a superlattice that is at least 15 Å across.", "The LO–TO splitting is from Born charges and ε∞ found by perturbation theory with r²SCAN.", "The optical frequencies at Γ are without the shift of the longitudinal modes.", "The sums over the modes are given whether or not the crystal survives to each temperature, and leave out anharmonicity and thermal expansion.", "An instability between the calculated wavevectors could be missed, as could a weak one to a uniform strain.", "The Debye temperature is that of a Debye spectrum with the same mean frequency, and can lie far from the usual one, which rests on the sound waves.", "The dispersion's lines are in the reciprocal axes of the conventional cell, and run from Γ up to the wave that doubles the primitive cell. A point with * is interpolated, which is least sure for the lowest branches, and can make a real mode imaginary. At ζ = 0 the longitudinal modes have their shift for that direction.", "Wavevectors q are in the reciprocal axes of the conventional cell."], "caution": "The crystal's structure or ground state is in some doubt; see the notes after the results.", "structure": {"cell": {"a": 8.743, "b": 9.69, "c": 7.662, "beta": 106.04}, "sites": [["Ba", "4e", 0.0034, 0.1418, 0.2577], ["Ba", "4e", 0.4824, 0.6625, 0.1022], ["Ge", "4e", 0.3604, 0.0318, 0.9756], ["As", "4e", 0.2363, 0.6003, 0.6637], ["As", "4e", 0.2436, 0.099, 0.6671]], "relaxed_in": "r²SCAN+rVV10", "starting_structure": "a calculated one from the Materials Project"}, "values": {"has_imaginary_modes": false, "highest_frequency_cm-1": 284, "optical_frequencies_at_gamma_cm-1": [52, 53, 55, 60, 61, 64, 65, 68, 68, 72, 74, 76, 76, 80, 82, 82, 86, 86, 94, 95, 95, 96, 101, 102, 103, 103, 106, 107, 108, 109, 110, 110, 114, 116, 116, 119, 120, 121, 125, 129, 132, 133, 136, 138, 145, 146, 147, 177, 177, 214, 217, 268, 268, 269, 270, 272, 273], "highest_longitudinal_frequency_at_gamma_cm-1": 284, "frequencies_at_zone_boundary_cm-1": {"q = (0, 1/2, 0)": [30, 30, 40, 40, 55, 55, 60, 60, 65, 65, 67, 67, 72, 72, 78, 78, 79, 79, 80, 80, 89, 89, 92, 92, 99, 99, 100, 100, 106, 106, 109, 109, 113, 113, 115, 115, 118, 118, 120, 120, 123, 123, 130, 130, 141, 141, 143, 143, 148, 148, 177, 177, 215, 215, 268, 268, 271, 271, 273, 273], "q = (0, 0, 1/2)": [35, 35, 44, 44, 56, 56, 64, 64, 66, 66, 70, 70, 70, 70, 75, 75, 81, 81, 83, 83, 90, 90, 92, 92, 95, 95, 102, 102, 103, 103, 108, 108, 112, 112, 114, 114, 118, 118, 120, 120, 121, 121, 131, 131, 137, 137, 141, 141, 146, 146, 178, 178, 211, 211, 270, 270, 272, 272, 280, 280], "q = (1/2, 0, 0)": [39, 40, 43, 44, 56, 57, 60, 61, 63, 67, 70, 70, 73, 74, 74, 76, 78, 78, 80, 83, 84, 84, 90, 94, 94, 100, 101, 105, 107, 107, 108, 108, 111, 112, 112, 113, 115, 116, 117, 117, 122, 124, 131, 133, 135, 137, 140, 144, 144, 152, 180, 181, 214, 227, 268, 268, 270, 271, 271, 273], "q = (1/2, 1/2, 0)": [41, 41, 49, 49, 53, 53, 58, 58, 62, 62, 69, 69, 77, 77, 78, 78, 80, 80, 82, 82, 86, 86, 91, 91, 94, 94, 101, 101, 106, 106, 108, 108, 111, 111, 115, 115, 118, 118, 118, 118, 126, 126, 132, 132, 137, 137, 140, 140, 145, 145, 179, 179, 220, 220, 268, 268, 271, 271, 272, 272], "q = (0, 1/2, 1/2)": [46, 46, 50, 50, 57, 57, 61, 61, 64, 64, 67, 67, 71, 71, 76, 76, 79, 79, 82, 82, 86, 86, 93, 93, 99, 99, 102, 102, 103, 103, 107, 107, 109, 109, 112, 112, 119, 119, 120, 120, 123, 123, 131, 131, 138, 138, 143, 143, 144, 144, 178, 178, 211, 211, 271, 271, 274, 274, 276, 276], "q = (1/2, 1/2, 1/2)": [46, 46, 48, 48, 54, 54, 60, 60, 67, 67, 69, 69, 70, 70, 77, 77, 78, 78, 86, 86, 88, 88, 95, 95, 96, 96, 104, 104, 106, 106, 107, 107, 110, 110, 115, 115, 116, 116, 116, 116, 122, 122, 131, 131, 137, 137, 141, 141, 146, 146, 178, 178, 211, 211, 271, 271, 274, 274, 276, 276], "q = (1/2, 0, 1/2)": [49, 49, 53, 53, 54, 54, 57, 57, 64, 64, 69, 69, 71, 71, 74, 74, 80, 80, 81, 81, 87, 87, 94, 94, 97, 97, 105, 105, 105, 105, 108, 108, 110, 110, 113, 113, 114, 114, 118, 118, 124, 124, 132, 132, 136, 136, 144, 144, 144, 144, 177, 177, 212, 212, 270, 270, 274, 274, 277, 277]}, "dispersion_cm-1": {"(ζ, 0, 0)": {"ζ = 0": [0, 0, 0, 52, 53, 55, 60, 61, 64, 66, 68, 68, 72, 74, 76, 76, 80, 82, 82, 86, 86, 94, 95, 95, 96, 102, 103, 103, 105, 106, 107, 109, 110, 110, 110, 114, 115, 117, 119, 120, 125, 129, 132, 132, 133, 137, 145, 146, 146, 147, 177, 177, 214, 227, 268, 268, 269, 270, 272, 273], "ζ = 1/4*": [22, 23, 37, 52, 55, 56, 56, 61, 62, 65, 70, 70, 71, 72, 75, 78, 79, 80, 81, 84, 85, 92, 94, 94, 98, 100, 100, 104, 105, 107, 107, 108, 111, 111, 113, 113, 114, 117, 118, 120, 124, 125, 131, 134, 135, 135, 141, 144, 146, 150, 179, 179, 214, 227, 268, 268, 270, 270, 272, 273], "ζ = 1/2": [39, 40, 43, 44, 56, 57, 60, 61, 63, 67, 70, 70, 73, 74, 74, 76, 78, 78, 80, 83, 84, 84, 90, 94, 94, 100, 101, 105, 107, 107, 108, 108, 111, 112, 112, 113, 115, 116, 117, 117, 122, 124, 131, 133, 135, 137, 140, 144, 144, 152, 180, 181, 214, 227, 268, 268, 270, 271, 271, 273]}, "(0, ζ, 0)": {"ζ = 0": [0, 0, 0, 52, 53, 55, 60, 61, 64, 65, 68, 69, 72, 75, 76, 76, 80, 82, 82, 86, 86, 94, 95, 96, 96, 101, 102, 103, 103, 106, 107, 108, 109, 110, 111, 114, 116, 119, 120, 121, 125, 125, 129, 132, 136, 138, 144, 145, 147, 150, 177, 177, 214, 217, 268, 268, 270, 272, 273, 274], "ζ = 1/4*": [16, 21, 30, 43, 55, 56, 59, 62, 64, 64, 66, 69, 73, 75, 76, 77, 79, 81, 82, 85, 86, 89, 92, 96, 96, 99, 100, 102, 103, 107, 107, 109, 110, 112, 115, 116, 117, 119, 120, 120, 122, 124, 129, 131, 138, 140, 143, 144, 147, 150, 177, 177, 214, 216, 268, 268, 270, 272, 273, 273], "ζ = 1/2": [30, 30, 40, 40, 55, 55, 60, 60, 65, 65, 67, 67, 72, 72, 78, 78, 79, 79, 80, 80, 89, 89, 92, 92, 99, 99, 100, 100, 106, 106, 109, 109, 113, 113, 115, 115, 118, 118, 120, 120, 123, 123, 130, 130, 141, 141, 143, 143, 148, 148, 177, 177, 215, 215, 268, 268, 271, 271, 273, 273]}, "(0, 0, ζ)": {"ζ = 0": [0, 0, 0, 52, 53, 55, 60, 61, 64, 66, 68, 68, 72, 74, 76, 76, 80, 82, 82, 86, 86, 94, 95, 95, 96, 101, 102, 103, 103, 107, 107, 108, 109, 110, 110, 114, 115, 119, 120, 120, 125, 129, 132, 133, 133, 136, 140, 145, 146, 147, 177, 177, 214, 217, 268, 268, 269, 270, 273, 284], "ζ = 1/4*": [21, 22, 45, 51, 52, 56, 60, 62, 63, 65, 66, 69, 69, 72, 72, 76, 78, 79, 83, 88, 88, 91, 94, 94, 98, 98, 101, 104, 105, 105, 107, 108, 109, 111, 114, 115, 116, 117, 118, 121, 123, 126, 131, 132, 135, 137, 139, 144, 146, 147, 177, 178, 212, 214, 270, 270, 270, 271, 276, 283], "ζ = 1/2": [35, 35, 44, 44, 56, 56, 64, 64, 66, 66, 70, 70, 70, 70, 75, 75, 81, 81, 83, 83, 90, 90, 92, 92, 95, 95, 102, 102, 103, 103, 108, 108, 112, 112, 114, 114, 118, 118, 120, 120, 121, 121, 131, 131, 137, 137, 141, 141, 146, 146, 178, 178, 211, 211, 270, 270, 272, 272, 280, 280]}}, "density_of_states": {"bin_width_cm-1": 20, "percent_of_modes": [0, 2, 9, 18, 14, 22, 12, 6, 3, 0, 3, 0, 0, 10, 0]}, "mean_frequency_cm-1": 119, "mean_frequency_by_element_cm-1": {"Ba": 85, "Ge": 166, "As": 131}, "debye_temperature_of_the_mean_frequency_K": 229, "widest_gap_cm-1": 41, "branch_groups": [{"branches": 50, "range_cm-1": [0, 152], "kinetic_energy_percent": {"Ba": 48, "As": 38, "Ge": 14}}, {"branches": 2, "range_cm-1": [177, 181], "kinetic_energy_percent": {"As": 76, "Ge": 22}}, {"branches": 2, "range_cm-1": [211, 227], "kinetic_energy_percent": {"As": 65, "Ge": 34}}, {"branches": 6, "range_cm-1": [268, 284], "kinetic_energy_percent": {"Ge": 67, "As": 32}}], "zero_point_energy_meV_per_atom": 22.2, "vibrational_free_energy_meV_per_atom": {"50 K": 21, "100 K": 15, "200 K": -12, "298 K": -51, "600 K": -213, "1000 K": -487}, "vibrational_entropy_J_per_K_mol_atoms": {"50 K": 6.8, "100 K": 17.9, "200 K": 32.8, "298 K": 42.3, "600 K": 59.4, "1000 K": 72.0}, "isochoric_heat_capacity_J_per_K_mol_atoms": {"50 K": 11.9, "100 K": 19.3, "200 K": 23.2, "298 K": 24.1, "600 K": 24.7, "1000 K": 24.9}, "isochoric_specific_heat_at_298_K_J_per_g_K": 0.242, "mean_on_site_force_constant_N_per_m": {"Ba": 65, "Ge": 148, "As": 90}, "rms_displacement_along_one_axis_at_298_K_Å": {"Ba": 0.106, "Ge": 0.102, "As": 0.106}, "rms_displacement_along_one_axis_at_0_K_Å": {"Ba": 0.041, "Ge": 0.044, "As": 0.046}, "rms_displacement_by_axis_at_298_K_Å": {"Ba": {"a": 0.11, "b": 0.105, "c": 0.105}, "Ge": {"a": 0.101, "b": 0.11, "c": 0.097}, "As": {"a": 0.104, "b": 0.114, "c": 0.1}}}, "ground_state": {"method": "r²SCAN+rVV10", "program": "dft", "energy_above_hull_meV_per_atom": 0, "magnetic_order": "none"}, "notes_on_the_results": {"notes": ["The zone's boundary is listed only where a wave doubles the cell. The softest mode there has 56% of its kinetic energy on Ba, 30% on As and 14% on Ge.", "The remaining notes are on the crystal's structure and ground state.", "At its size, the gap in r²SCAN+rVV10 is typically 20 to 40% too narrow, by our tests, and can be under half the real one."]}, "run_times": {"this_property": ["r²SCAN+rVV10 single point, 141 runs: from 32 s (20 atoms, 128 k-points) to 2.4 min (40 atoms, 64 k-points) on 16 vCPUs (AMD EPYC), summing to 3.6 h.", "r²SCAN DFPT permittivity and Born charges with their ground state (20 atoms, 40 k-points, further k-points of its own for the field's response): 8 s on one H100 GPU.", "phonopy, phonon spectrum and thermal properties from given force constants (20 atoms): 6 s on 4 vCPUs (AMD EPYC).", "phonopy, phonon density of states from given force constants (20 atoms): 2 s on 4 vCPUs (AMD EPYC).", "phonopy, phonon dispersion from given force constants (20 atoms): 2 s on 4 vCPUs (AMD EPYC).", "Together these used 58 vCPU-hours and 8 s of an H100."]}}